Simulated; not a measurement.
{"formula": "HfS2", "space_group": "P6_3/mmc", "property": "vacancy", "of": {"defect": "Hf vacancy", "charge": 0}, "method": {"name": "r²SCAN+rVV10 supercell, relaxed in a fixed cell", "program": "dft", "known_error": "In 25 pure metals the vacancy's energy was 0.3 eV from the measured one on average and up to 1.1 eV off, and five vacancies other than O's in compounds with a gap were 0.2 to 1.1 eV too low; no alloy or metallic compound was checked, and of magnetic compounds only two oxides, whose O vacancies were 0.3 and 0.9 eV too high."}, "notes": ["Only the neutral defect was calculated, though in a crystal with a gap a charged one may cost less.", "The values leave out spin–orbit coupling.", "The remaining notes are on the crystal's structure and ground state.", "The gap in r²SCAN+rVV10 is typically 20 to 30% too narrow, by our tests."], "caution": "The crystal's structure or ground state is in some doubt; see the notes after the results.", "structure": {"cell": {"a": 3.63, "c": 12.9}, "sites": [["Hf", "2a", 0, 0, 0], ["S", "4f", "1/3", "2/3", 0.1114]], "relaxed_in": "r²SCAN+rVV10", "starting_structure": "a calculated one from the Alexandria database"}, "values": {"formation_energy_with_its_atom_put_in_its_element_eV": null, "element_as": null, "change_of_net_moment_muB": null}, "ground_state": {"method": "r²SCAN+rVV10", "program": "dft", "energy_above_hull_meV_per_atom": 26, "magnetic_order": "none"}, "notes_on_the_results": {"notes": ["Its energy isn't settled. Of the 53 atoms over 5.4 Å away, it moves 17 by more than the 0.5 Å that is allowed. The largest such move is S's 2.12 Å, so the supercell may be too small for it, or the crystal unstable. The crystal itself has a lower form, into which the defect lets it relax. With the atom put back, the supercell of 72 atoms relaxes to 11 meV per atom under the crystal, or 0.81 eV in all. There S has moved furthest, by 1.04 Å, and to within 0.1 Å the space group is P6_3mc. In a supercell of 72 atoms that repeats every 12.6 Å, the calculation gave 8.26 eV for the vacancy, against hcp Hf (space group P6_3/mmc). The vacancy is set against the supercell relaxed without it, which lies 0.81 eV under the undistorted crystal. A lone vacancy's energy in this crystal may be very different, so nothing here counts as a value. A learned potential (PET-OMat) gave DFT its first guess. Five further starting structures for DFT had a new bond or two between the vacancy's anions, or one anion moved into the empty site. Those gave no clearly lower form.", "The remaining notes are on the crystal's structure and ground state.", "The crystal lies 26 meV per atom above another structure of this formula, in space group P-3m1."]}, "run_times": {"this_property": ["The learned potential PET-OMat, relaxations of a supercell with a vacancy (71 atoms, 1 defect position): 36 s on 16 vCPUs (AMD EPYC).", "r²SCAN+rVV10 relaxation in a fixed cell, 9 runs (2×2×2 k-mesh): from 27 s (71 atoms, spin-polarised, 5 steps) to 7.0 min (72 atoms, 18 steps) on 16 vCPUs, summing to 22 min.", "r²SCAN+rVV10 single point, 20 runs: from 20 s (71 atoms, 2×2×2 k-mesh) to 2.6 min (71 atoms, 3×3×3 k-mesh) on 16 vCPUs, summing to 24 min.", "r²SCAN+rVV10 single point, 2 runs (6 atoms): 9 s (96 k-points) and 11 s (324 k-points) on 4 vCPUs (Intel Xeon).", "Together these used 13 vCPU-hours.", "Its runs, timed or not, include those on the perfect crystal, but not any shared ones behind its element's energy."]}}